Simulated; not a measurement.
{"property": "adsorption energy", "adsorbate": "HF", "adsorbate_name": "hydrogen fluoride", "adsorbate_formula": "HF", "surface": "dried amorphous SiO₂, with strained, exposed Si and 1.4 free OH per nm²", "series": ["Adsorption of the hydrides of C, N, O and F on dried amorphous SiO₂, with strained, exposed Si and 1.4 free OH per nm², changing the element", "Adsorption of the hydrogen halides on dried amorphous SiO₂, with strained, exposed Si and 1.4 free OH per nm², changing the halogen", "Adsorption of fluorinating gases on dried amorphous SiO₂, with strained, exposed Si and 1.4 free OH per nm², changing the gas", "Adsorption of HF on amorphous SiO₂, changing how the surface is ended"], "definition": "The energy of the slab with one adsorbate, less those of the relaxed clean slab and the free adsorbate, so that a negative one means binding. It has no zero-point, thermal or spin–orbit term.", "method": "Plane-wave PAW DFT, with a dipole correction and Gaussian smearing of 0.01 eV, extrapolated to none. r²SCAN+rVV10 relaxed the slabs at a cutoff of 570 eV with the Γ point. rev-vdW-DF2, RPBE-D3, HSE06-D3 and ωB97M-V are self-consistent single points on those structures, at 510 eV (570 for ωB97M-V). D3 is the dftd3 library's, with zero damping for RPBE and Becke–Johnson damping for HSE06. The free adsorbate is in a box, at Γ. The DFT code's cutoffs are the middle of a smooth edge, and its single points have its search for lower electronic states. The slab's runs have no spin, and that with the adsorbate was tested for a magnetic state.", "slab": "The slab was cut from a glass that the learned potential PET-MAD-S 1.6 quenched from the melt, and that r²SCAN+rVV10 relaxed to zero stress. Its lower part is held, and the cut bonds there are capped with H or OH. That potential chose which silanols to condense, and annealed the top, and r²SCAN+rVV10 then chose among several forms. Its cell has 58 O, 29 Si and 8 H, and one adsorbate on one side, which is 0.69 per nm².", "search": "The learned potential PET-MAD with D3 proposed poses from 80 starts and 24 further moves. DFT took a few steps in 10 trials, and went on to relax 3. The search was for the whole molecule, and didn't look for its reactions, whose products may lie much lower. Starts were put in contact, so a barrier may lie between the gas and a structure here.", "known_errors": "Against 14 measured energies of small molecules on hydroxylated silica, r²SCAN+rVV10 failed our check. It missed them by 0.51 eV on average (95% of their mean), mostly binding too strongly, and changes between like cases by 0.30 eV (326%). The other methods' errors in the energies were 83% in rev-vdW-DF2, 78% in RPBE-D3, 101% in HSE06-D3 and 93% in ωB97M-V. All but one of those cases set a powder against the best site of a small patch of glass, which has deep hollows and strained Si. They leave out additions across a Si–O bond, by a rule made after the first results. On quartz, the one crystal, r²SCAN+rVV10's error was 5%. None of those adsorbates had F. In 76 adsorptions of molecules on silicon and, less often, its oxide and nitride, mostly weak ones, the mean differences from our values corrected to CCSD(T) were 8% (0.05 eV) for r²SCAN+rVV10, 10% for rev-vdW-DF2, 12% for ωB97M-V, 15% for RPBE-D3 and 17% for HSE06-D3. In 70 random cases, two searches that were at least as thorough as this one differed by over 0.05 eV in five (by up to 1.2 eV, or about 50%), and in a sixth only one of them found a minimum with the molecule whole. So a lower structure is missed in a few per cent or more. In 25 cases, 1.3 to 2 times the area moved the energy by 0.02 eV on average (1%), and 0.19 at most. In 27 cases on nine crystalline faces, a slab half as thick again moved it by 0.01 eV on average (1%) and 0.08 at most, but on rutile TiO₂(110) the thickness moved it by up to 0.3 eV (12%). ", "notes": ["This is one patch of 1.5 nm² of one glass, whose sites differ from each other and from other patches'. It has strained small rings, and hollows about 5 Å deep. Its two silanols are a vicinal pair, with no hydrogen bond. One top Si is strongly flattened, and may be unusually reactive.", "The energies here count from a higher, metastable form."], "adsorption_energy_eV": {"r²SCAN+rVV10": -0.76, "rev-vdW-DF2": -0.67, "RPBE-D3": -0.56, "HSE06-D3": -0.67, "ωB97M-V": -0.69}, "agreement": "The 5 functionals agree on the sign. They span 0.20 eV, or 26% of r²SCAN+rVV10's value.", "log10_of_the_desorption_rate_per_s": {"about": "Only an estimate, which takes the binding energy for the barrier. Its prefactor of 1e15 per second is assumed, and could be off by two or three powers of ten. Each 0.1 eV of error in the energy is about another, and r²SCAN+rVV10 mostly binds too strongly, so the true rate is probably higher, and may lie outside the range. A reaction may come first.", "150 °C": {"r²SCAN+rVV10": 6, "range_over_the_functionals": [6, 8]}, "300 °C": {"r²SCAN+rVV10": 8, "range_over_the_functionals": [8, 10]}}, "in_r²SCAN+rVV10": {"geometry": {"about": "A bond here is a distance within 0.4 Å of the sum of two covalent radii, or 0.3 Å with H.", "binding": "No atom of it is within bonding distance of the surface. It donates 1 hydrogen bond and accepts 1 hydrogen bond. Within the slab 1 Si–O bond formed.", "hydrogen_bonds_ang": [{"adsorbate F–H···O": 1.62}, {"surface O–H···F": 1.83}], "height_of_its_lowest_F_over_the_outermost_O_ang": -0.85, "its_most_changed_bonds_free_and_adsorbed_ang": {"F–H": [[0.921, 0.959]]}, "largest_move_in_the_slab_but_for_H_ang": {"O": 0.39}, "shortest_distance_to_its_periodic_images_ang": 11.13}, "parts_of_the_energy_eV": {"straining_the_slab": 0.1, "straining_the_adsorbate": 0.04, "joining_the_two_in_those_shapes": -0.9}, "rVV10's_term_within_the_whole_eV": -0.14, "bader_charges_e": {"net_on_the_adsorbate's_atoms": -0.04, "at_its_closest_bonds_before_and_after": {"adsorbate H": [0.72, 0.74], "surface O (which had bonds to 2 Si)": [-1.66, -1.63], "surface H (which had bonds to 1 O)": [0.61, 0.65], "adsorbate F": [-0.72, -0.79]}}, "dipole_of_the_free_adsorbate_debye": 1.79, "shift_of_the_vacuum_level_on_adsorption_eV": 0.34, "vibrations": {"about": "Harmonic and unscaled. The slab is fixed. Modes against the surface are rough, and those under 100 cm⁻¹ aren't listed.", "free_per_cm": [4092], "adsorbed_per_cm": [3257, 870, 765, 238, 100], "change_of_zero_point_energy_on_adsorption_eV": 0.08}, "other_relaxed_structures": [{"binding": "No atom of it is within bonding distance of the surface. It donates 1 hydrogen bond and accepts 1 hydrogen bond. Within the slab 1 Si–O bond formed.", "energy_from_the_same_zero_eV": -0.68}, {"binding": "No atom of it is within bonding distance of the surface. It donates 1 hydrogen bond.", "energy_from_the_same_zero_eV": -0.48}], "structure": {"about": "In Å, from the slab's nearest atom, with z along the outward normal.", "cell_ang": [[12.048, 0.0, 0.0], [-0.184, 12.041, 0.0], [0.0, 0.0, 27.0]], "adsorbate": ["F 0.63 -2.46 0.43", "H 0.40 -1.55 0.25"], "nearest_atoms_of_the_slab": ["O 0.00 0.00 0.00", "H -0.16 -3.98 1.07", "O 2.48 -0.28 -0.53", "O 0.41 -1.30 -2.32", "O -0.35 -4.92 1.17", "Si 1.42 1.01 -0.49", "Si -1.60 0.46 -0.13", "O -1.13 -3.72 -1.88", "O 1.43 -3.66 -2.64", "O -2.81 -0.48 0.45", "Si -0.52 -0.05 -2.70", "Si 0.60 -5.92 0.35", "O 2.18 -5.59 0.67", "O -1.82 0.26 -1.79", "Si 0.14 -4.61 -2.39", "Si 1.55 -2.13 -3.14", "O 0.44 -5.74 -1.28", "O 0.41 1.30 -2.19", "Si 3.70 -0.86 -1.48", "O 0.88 2.23 0.49"]}}, "orbital_levels_from_the_vacuum_eV": {"about": "A thin slab's edges differ from a thick crystal's, and may be those of either face. An empty level within 1.2 eV of the vacuum is left out.", "r²SCAN+rVV10": {"clean_slab_over_the_whole_zone": {"highest_filled": -8.0, "lowest_empty": -2.19}, "free_adsorbate": {"highest_filled": -10.07}, "with_the_adsorbate_on_the_mesh": {"highest_filled": -8.0, "lowest_empty": -2.33, "shares_of_those_on_the_adsorbate": [0.01, 0.01]}}, "HSE06": {"clean_slab_over_the_whole_zone": {"highest_filled": -8.93, "lowest_empty": -2.01}, "free_adsorbate": {"highest_filled": -11.42}, "with_the_adsorbate_on_the_mesh": {"highest_filled": -8.93, "lowest_empty": -2.11, "shares_of_those_on_the_adsorbate": [0.01, 0.02]}}}, "runs_below": "They are those on the slab with its adsorbate, and any that ran out of memory. The references' had like inputs, and are left out with their warnings. The first steps were stopped after six on purpose, which the DFT code can call a failure.", "run_times": ["search for poses with the learned potential PET-MAD-S 1.6.0 and D3 (97 atoms): 1,326 s on 16 vCPUs (AMD EPYC).", "r²SCAN+rVV10 first steps from several poses in the DFT code, 3 runs (97 atoms): 189 to 233 s each on 8 vCPUs (AMD EPYC, Intel Xeon).", "r²SCAN+rVV10 relaxation, 3 runs (97 atoms): 59 to 92 s each on 8 vCPUs (AMD EPYC).", "r²SCAN+rVV10 forces at displaced structures, for vibrations, in the DFT code (97 atoms): 278 s on 8 vCPUs (AMD EPYC).", "r²SCAN+rVV10 single point, 3 runs (97 atoms): 74 to 163 s each on 8 vCPUs (AMD EPYC).", "rev-vdW-DF2 and RPBE single points (97 atoms): 30 s on 8 vCPUs (AMD EPYC).", "HSE06 single point (97 atoms): 11 s on one H200.", "ωB97M-V single point (97 atoms): 19 s on one H200."]}